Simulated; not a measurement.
{"formula": "InIrSe3", "space_group": "R-3", "property": "Seebeck coefficient against doping and temperature", "of": {"carriers": "electrons"}, "method": {"name": "Boltzmann equation at a constant relaxation time, on HSE06's bands with spin–orbit coupling, as our own script fitted them to its levels and r²SCAN's", "program": "The DFT code and BoltzTraP2 26.3.1", "known_error": "In our tests on 16 doped crystals with gaps under 1 eV in r²SCAN, it missed 66 measured coefficients by 20 μV/K in the median, and nine in ten by under 70."}, "notes": ["BoltzTraP2 interpolated the bands from 259 k-points that symmetry leaves distinct, and misses further points near the edges by about 1 meV.", "Each mass is that of one parabolic band with as many electrons and the same conductivity or Seebeck coefficient. Those are of the electrons alone, and count the undoped crystal's own among them.", "The values without an axis are for grains of all orientations side by side.", "While one sign of carrier conducts, the coefficient depends on how the relaxation time changes with energy, and not on its length. The second set of values has scattering in proportion to the density of states, which in doped crystals missed measurements by more, nearly always falling short, and sometimes had the wrong sign.", "Doping only moves the Fermi level in the static crystal's bands, which is crude at 10²¹ per cm³. Phonon drag and polarons are left out, and whether the crystal can be so doped or so heated isn't calculated."], "caution": "Some of these results are doubtful; see the notes after them.", "values": {"net_doping_per_cm3": [1e+18, 1e+19, 1e+20, 1e+21], "seebeck_coefficient_microvolt_per_K": {"300 K": [-252, -95, -33, null], "600 K": [-350, -173, -89, null], "900 K": [-322, -256, -151, null]}, "seebeck_coefficient_with_scattering_by_density_of_states_microvolt_per_K": {"300 K": [-194, -48, 29, null], "600 K": [-280, -101, 24, null], "900 K": [-286, -156, -7, null]}, "seebeck_coefficient_by_axis_microvolt_per_K": {"a": {"300 K": [-248, -90, -13, null], "600 K": [-339, -159, -51, null], "900 K": [-271, -224, -106, null]}, "c": {"300 K": [-258, -103, -52, null], "600 K": [-369, -194, -123, null], "900 K": [-390, -295, -187, null]}}, "conductivity_over_relaxation_time_1e18_per_ohm_m_s": {"300 K": [0.17, 1.5, 7.3, null], "600 K": [0.14, 1.2, 6.5, null], "900 K": [0.21, 0.92, 5.7, null]}, "conductivity_over_relaxation_time_by_axis_1e18_per_ohm_m_s": {"a": {"300 K": [0.16, 1.4, 5.1, null], "600 K": [0.13, 1.1, 4.5, null], "900 K": [0.18, 0.76, 3.8, null]}, "c": {"300 K": [0.18, 1.7, 11, null], "600 K": [0.16, 1.5, 11, null], "900 K": [0.26, 1.2, 9.4, null]}}, "undoped_seebeck_coefficient_microvolt_per_K": {"600 K": -443, "900 K": -295}, "undoped_seebeck_coefficient_with_scattering_by_density_of_states_microvolt_per_K": {"600 K": -510, "900 K": -314}, "undoped_seebeck_coefficient_by_axis_microvolt_per_K": {"a": {"600 K": -396, "900 K": -228}, "c": {"600 K": -522, "900 K": -390}}, "undoped_conductivity_over_relaxation_time_1e18_per_ohm_m_s": {"600 K": 0.01, "900 K": 0.16}, "undoped_conductivity_over_relaxation_time_by_axis_1e18_per_ohm_m_s": {"a": {"600 K": 0.0097, "900 K": 0.14}, "c": {"600 K": 0.011, "900 K": 0.19}}, "undoped_carriers_of_each_sign_per_cm3": {"600 K": 6.7e+16, "900 K": 1.4e+18}, "fermi_level_above_the_conduction_band_bottom_eV": {"300 K": [0.0, 0.1, 0.32, null], "600 K": [-0.08, 0.06, 0.28, null], "900 K": [-0.14, 0.0, 0.22, null]}, "conductivity_mass_in_electron_masses": {"300 K": [0.17, 0.19, 0.39, null], "600 K": [0.2, 0.23, 0.43, null], "900 K": [0.29, 0.31, 0.5, null]}, "seebeck_mass_in_electron_masses": {"300 K": [0.15, 0.16, 0.24, null], "600 K": [0.17, 0.18, 0.34, null], "900 K": [0.23, 0.25, 0.44, null]}, "highest_power_factor_over_relaxation_time_1e10_W_per_m_K2_s": {"300 K": 7.9, "600 K": 20, "900 K": 31}, "doping_at_that_power_factor_per_cm3": {"300 K": 7e+20, "600 K": 8e+20, "900 K": 9e+20}, "seebeck_coefficient_at_that_power_factor_microvolt_per_K": {"300 K": -58, "600 K": -90, "900 K": -109}, "with_a_coefficient_of_at_least_100_microvolt_per_K": {"highest_power_factor_over_relaxation_time_1e10_W_per_m_K2_s": {"300 K": 1.4, "600 K": 18}, "doping_at_that_power_factor_per_cm3": {"300 K": 5e+18, "600 K": 5e+20}, "seebeck_coefficient_at_that_power_factor_microvolt_per_K": {"300 K": -137, "600 K": -100}}, "gap_of_these_bands_eV": 0.73}, "structure": {"cell": {"a": 6.573, "c": 19.561}, "sites": [["In", "3a", 0, 0, 0], ["In", "3b", 0, 0, 0.5], ["Ir", "6c", 0, 0, 0.1743], ["Se", "18f", 0.0161, 0.3159, 0.9021]], "relaxed_in": "r²SCAN+rVV10", "starting_structure": "a calculated one from the Alexandria database"}, "ground_state": {"method": "r²SCAN+rVV10", "program": "dft", "energy_above_hull_meV_per_atom": 63, "magnetic_order": "none"}, "notes_on_the_results": {"notes": ["The bands are r²SCAN's, corrected by a fit to HSE06's own levels at 58 k-points. Near the edges the fit misses a point that is left out of it by about 21 meV, on average.", "The bands have a gap of 0.73 eV, against a gap of 0.31 eV in r²SCAN with spin–orbit coupling. HSE06 was made self-consistent on a thin k-mesh, which can widen a narrow gap by about 0.05 eV.", "Within 0.3 eV of their bottom, the conduction bands have minima at Γ (one valley). Near the valence band's top the fit misses one of HSE06's own levels by 77 meV.", "The undoped crystal's own electrons and holes change the coefficient by 10 μV/K or more up to 10¹⁸ per cm³ at 900 K, and the second set's often at heavier doping and lower temperature too. Those values hang on the gap, and on giving electrons and holes the same relaxation time.", "The undoped values hang on the gap, and the coefficient above all on the assumption that electrons and holes have the same relaxation time. At 600 K they hold only for a perfect crystal, since a real one's defects can outnumber so few carriers. At 300 K the gap is too wide for the sums to give them.", "A null Seebeck coefficient at one doping is where the Fermi level would lie over 0.5 eV beyond the gap, which wasn't calculated.", "The highest power factor is sought among the dopings of 10¹⁷ to 10²¹ per cm³ that give the coefficient the carriers' own sign, and leave the Fermi level within 0.5 eV of the gap. At 300 and 600 K it is still rising at one of those limits. At 300 and 600 K its coefficient is under 100 μV/K in size, so the carriers' own conduction of heat would leave a poor thermoelectric.", "The remaining notes are on the crystal's structure and ground state.", "In r²SCAN+rVV10, a gap as narrow as this crystal's is often half the real one, or less."]}, "run_times": {"this_property": ["r²SCAN single point, 2 runs (10 atoms): 8 s (50 k-points) and 17 s (196 k-points) on 4 vCPUs (AMD EPYC).", "r²SCAN single point with band energies (10 atoms, 100 k-points, bands at 91 k-points): 11 s on 16 vCPUs (AMD EPYC).", "r²SCAN single point with band energies, 3 runs (10 atoms, 100 k-points): from 12 s (bands at 15 k-points) to 15 s (bands at 27 k-points) on 4 vCPUs (AMD EPYC), summing to 40 s.", "r²SCAN+SOC single point with band energies, 8 runs (10 atoms, 98 k-points): from 14 s (bands at 4 k-points) to 52 s (bands at 78 k-points) on 16 vCPUs (Intel Xeon), summing to 3.9 min.", "Gaussian-process model of a hybrid's correction to the bands, 5 runs: 1 to 2 s each on 4 vCPUs (AMD EPYC), summing to 9 s.", "HSE06+SOC single point with band energies, 4 runs (10 atoms, 16 k-points, light settings): from 3.3 min (bands at 12 k-points) to 5.7 min (bands at 18 k-points) on 16 vCPUs (Intel Xeon), summing to 17 min.", "BoltzTraP2, band interpolation and Boltzmann transport (10 atoms, 7 bands, 259 irreducible k-points): 15 s on 4 vCPUs (AMD EPYC).", "BoltzTraP2, band interpolation and search for valleys (10 atoms, 7 bands, 259 irreducible k-points): 12 s on 4 vCPUs (AMD EPYC).", "Together these used 5.7 vCPU-hours."]}}